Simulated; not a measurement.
{"formula": "USe2Cl2", "space_group": "C2/m", "property": "orbital make-up of the electronic states", "method": {"name": "r²SCAN+rVV10, with Löwdin's projections of the states", "program": "our DFT code", "known_error": "In our tests on 61 crystals, our DFT code and VASP agreed within 0.05 eV on a centre and 1 point on a share nine times in ten, but another choice of orbitals often changes a share by 10 to 60% of itself, and typically moves a centre by 0.1 eV, or by 0.3 for an early metal's d and 0.7 for a metal's p."}, "notes": ["Our DFT code projects the states on free atoms' orbitals, made orthogonal by Löwdin's method, and our own script averages over energy, so counts and shares are approximate.", "A shell's centre is the mean energy of the middle 80% of its filled states, over all its element's atoms, and its marks are the means around their 10% and 90% points. Its count includes its share of the bonds, so a formally empty shell has one too.", "Energies are from the valence-band top, and states are counted down to −12 eV, or −17 for U 6d, Se 4p and Cl 3p. A shell may have gaps between its marks, so its centre is a mean and needn't be a level. Weight in a distant band can pull a mark far out, and the centre too.", "In reality the 5f states of U are much changed by spin–orbit coupling and by correlation, which are left out, so their figures are only a rough guide.", "The shares of the highest filled and the lowest empty state are means over any states that are degenerate with them. Those within 0.3 eV can differ, since a flatter band nearby can outweigh that state.", "The rest of the states lies in shells that aren't named, such as most elements' outer s, or in no orbital, as between the atoms. Most metals' empty p shells aren't projected on, so their neighbours' counts and shares take in part of that weight.", "The d shell of U is wide enough to take in part of the neighbours' states, so its weight in the filled states can be too high.", "These states are calculated without spin–orbit coupling, which would split Se 4p.", "The remaining notes are on the crystal's structure and ground state.", "A partly filled 5f shell has several states in r²SCAN, and a calculation can end in one that is up to 0.1 eV per atom above the lowest, with another gap and another ranking of the magnetic orders.", "The ground state's moments on uranium are the spins alone, without the orbital moments that spin–orbit coupling brings. The real moments on uranium, and their order, may be quite different, or they may vanish.", "r²SCAN puts the filled 5f levels of uranium too high and the empty ones too low, so the real gap may be much wider than r²SCAN's, as it was by 1.5 to 2 eV in our tests of three dioxides.", "r²SCAN+rVV10 can choose the wrong magnetic order, or give one to a crystal that really has none."], "values": {"filled_shells": {"U 6d": {"electrons_per_atom": 2.2, "centre_eV": null, "lower_mark_eV": null, "upper_mark_eV": -1.1}, "U 5f": {"electrons_per_atom": 2.9, "centre_eV": -0.5, "lower_mark_eV": -3.1, "upper_mark_eV": 0.0}, "Se 4p": {"electrons_per_atom": 4.1, "centre_eV": -2.51, "lower_mark_eV": -5.0, "upper_mark_eV": -0.7}, "Cl 3p": {"electrons_per_atom": 5.3, "centre_eV": -3.67, "lower_mark_eV": -4.7, "upper_mark_eV": -2.5}}, "shares_within_0.3_eV_of_the_valence_band_top_percent": {"U 5f": 85, "Se 4p": 10, "Cl 3p": 3, "U 6d": 2, "the rest": 1}, "shares_within_0.3_eV_of_the_conduction_band_bottom_percent": {"U 5f": 76, "Se 4p": 14, "U 6d": 5, "Cl 3p": 3, "the rest": 1}, "shares_of_the_highest_filled_state_percent": {"U 5f": 92, "Cl 3p": 4, "Se 4p": 3, "U 6d": 1, "the rest": 1}, "shares_of_the_lowest_empty_state_percent": {"U 5f": 72, "Se 4p": 14, "U 6d": 7, "Cl 3p": 5, "the rest": 2}}, "structure": {"cell": {"a": 6.82, "b": 13.014, "c": 6.811, "beta": 112.08}, "sites": [["U", "4g", 0, 0.1487, 0], ["Se", "4i", 0.1419, 0, 0.3467], ["Se", "4i", 0.3461, 0, 0.1377], ["Cl", "8j", 0.2751, 0.2895, 0.2469]], "relaxed_in": "r²SCAN+rVV10", "starting_structure": "a calculated one from the Open Quantum Materials Database"}, "ground_state": {"method": "r²SCAN+rVV10", "program": "our DFT code", "energy_above_hull_meV_per_atom": 0, "magnetic_order": "antiferromagnetic"}, "notes_on_the_results": {"notes": ["Part of U 6d lies far down, among the s bands, which pull its lower mark down to −14.9 eV, and can pull its centre too, which comes out at −5.09 eV, so neither is given as a value."]}, "run_times": {"this_property": ["Our DFT code, r²SCAN+rVV10 single point with density of states (20 atoms, 80 k-points, 288-point k-mesh for the density of states, spin-polarised): 6.5 min on 16 vCPUs (Intel Xeon)."]}}